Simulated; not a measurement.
{"formula": "Ca2Ag2Zn", "space_group": "P4/mbm", "property": "electric field gradients and quadrupole couplings", "method": {"name": "r²SCAN", "program": "dft", "known_error": "In our tests on 74 crystals, 83 quadrupole couplings of various elements lay typically 10% from the measured ones, and within 25% four times in five, though small ones can be far off."}, "notes": ["The gradients are for atoms at rest. Vzz is the tensor's principal value of largest size. A coupling is the size of eQVzz/h, for the isotope's tabulated quadrupole moment Q (Stone, IAEA, INDC(NDS)-0833, 2021)."], "caution": "Some of these results are doubtful; see the notes after them.", "structure": {"cell": {"a": 7.482, "c": 4.298}, "sites": [["Ca", "4g", 0.175, 0.675, 0], ["Ag", "4h", 0.3687, 0.8687, 0.5], ["Zn", "2b", 0, 0, 0.5]], "relaxed_in": "r²SCAN", "starting_structure": "a calculated one from the Alexandria database"}, "values": {"sites": {"Ca": {"Vzz_1e21_V_per_m2": 1.46, "asymmetry": 0.0, "isotope": "43Ca", "quadrupole_coupling_size_MHz": 1.44, "highest_NQR_line_MHz": 0.309}, "Ag": {"Vzz_1e21_V_per_m2": 6.26, "asymmetry": 0.39}, "Zn": {"Vzz_1e21_V_per_m2": 3.61, "asymmetry": 0.0, "Vzz_axis": "along c", "isotope": "67Zn", "quadrupole_coupling_size_MHz": 10.7, "highest_NQR_line_MHz": 3.2}}}, "ground_state": {"method": "r²SCAN", "program": "dft", "energy_above_hull_meV_per_atom": 87, "magnetic_order": "none"}, "notes_on_the_results": {"notes": ["At Ca and Ag, a coarser mesh of k-points may change the gradient by up to a quarter, or by 0.04 × 10²¹ V/m² where it is small."]}, "run_times": {"this_property": ["r²SCAN single point with electric field gradients (10 atoms, 1,664 k-points): 14 s on 16 vCPUs (AMD EPYC).", "r²SCAN single point with electric field gradients (10 atoms, 720 k-points): 47 s on 4 vCPUs (Intel Xeon).", "Together these used 6.9 vCPU-minutes."]}}